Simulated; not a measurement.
{"formula": "La2CoN3", "space_group": "Immm", "property": "optical response and colour of a metal", "method": {"name": "r²SCAN", "program": "dft", "known_error": "In our tests on 21 metals, its reflectance near 633 nm missed the measured one by 4 percentage points in the median, but by 19 to 28 in copper, TiN and AuAl₂, and in an earlier test by 38 in VN."}, "notes": ["The spectrum is that of independent particles, without local fields or spin–orbit coupling. The free electrons' damping isn't calculated, but taken as 0.1 eV. The transitions between bands are smeared by 0.1 eV, and their lifetimes, which would smooth peaks and dips, are left out.", "A reflectance is a flat surface's at normal incidence, and the colour is that of its mirror reflection in daylight. They and ε are means over polarisations. The film is free-standing and has that mean ε, and the sunlight is AM1.5G. The sphere is far smaller than the wavelength, and a value for a range is a mean over photon energy.", "These are the figures of the magnetic order that is given, and can change much with that order. The plasma energy and colour can be far off if the moments are false. r²SCAN misplaces the f levels of La, so the transitions from or to them are unreliable.", "The lowest plasmon is taken as the first energy at which ε₁ rises through zero with an ε₂ under 2, or under 5 if that zero is sharp. The strongest peak of energy loss can lie far higher. Over 8 eV ε₁ often grazes zero, so the plasmon can be many eV wide, and another zero could have counted. Its energy hasn't been tested against measurement.", "The remaining notes are on the crystal's structure and ground state.", "r²SCAN can give a metal moments that are too large, or that the real one lacks, and can choose the wrong order."], "values": {"unscreened_plasma_energy_of_free_electrons_eV": 2.62, "least_unscreened_plasma_energy_over_polarisations_eV": 0.71, "polarisation_of_plasmon_and_onset": "along b", "lowest_plasmon_eV": 12.02, "interband_onset_eV": null, "reflectance_percent": {"450 nm": 29, "550 nm": 29, "633 nm": 30, "650 nm": 30}, "permittivity_at_633_nm": {"ε1": 6.7, "ε2": 6.1}, "interband_ε2": {"0.5 eV": 2.0, "0.75 eV": 3.7, "1 eV": 5.9, "1.25 eV": 8.2, "1.5 eV": 8.4, "2 eV": 6.2, "3 eV": 6.6, "5 eV": 9.3}, "colour_CIELAB": {"L*": 61, "a*": 1, "b*": 0, "C*": 1}, "sunlight_absorbed_by_an_opaque_piece_percent": 65, "daylight_through_a_10_nm_film_percent": 51, "width_of_hyperbolic_range_eV": 0.72, "absorption_of_a_small_sphere_in_water_um2_per_um3": {"400 to 700 nm": 13, "700 to 1350 nm": 8.2}, "mean_interband_ε2_from_800_to_2500_nm": 5.8}, "structure": {"cell": {"a": 3.68, "b": 3.819, "c": 12.615}, "sites": [["La", "4i", 0, 0, 0.3543], ["Co", "2a", 0, 0, 0], ["N", "2d", 0.5, 0, 0.5], ["N", "4i", 0, 0, 0.155]], "relaxed_in": "r²SCAN", "starting_structure": "a calculated one from the Open Quantum Materials Database"}, "ground_state": {"method": "r²SCAN", "program": "dft", "energy_above_hull_meV_per_atom": 0, "magnetic_order": "ferromagnetic"}, "notes_on_the_results": {"notes": ["The free electrons' plasma energy is 2.62 eV (1.4 along a, 4.3 along b and 0.7 along c). The plasmon is given for light polarised along b, where the crystal conducts best. That polarisation's ε₁ first rises through zero at 1.25 eV, but with an ε₂ of 5.4 that is too damped to count as a plasmon. The lowest zero that is sharp, or has little loss, is the plasmon at 12.02 eV.", "Up to 8 eV, the mean ε₂ of the transitions between bands has local peaks of 8.9 at 1.4 eV and 9.3 at 5.0 eV. For light polarised along b, the ε₂ of the transitions between bands is already over 1 at 0.3 eV, the lowest energy that is looked at, so no onset is given. A clear window, in which it stays under 1 just above the plasmon, is looked for only where the plasmon lies under 5 eV.", "At 633 nm, by axis, ε is 7.8 + 4.0i along a, 1.2 + 4.8i along b and 11 + 9.4i along c. Depending on the polarisation, it reflects 26% along a, 26% along b and 37% along c, a contrast of 11 points.", "Between 0.5 and 5 eV, a small sphere of it in water absorbs with its most prominent peak at 3.24 eV, where its cross-section for each volume is 20 μm² per μm³ and ε is 2.5 + 4.7i for the polarisation that absorbs most. By 5 eV that cross-section has risen further, to 32. The sphere's plasmon needs ε₁ near −3.5 and a small ε₂.", "From 0.3 eV, the lowest energy that is looked at, to 1.02 eV the crystal is hyperbolic: ε₁ is negative for one polarisation and positive for another, and in both larger in size than ε₂. The loss matters least at 0.49 eV, where ε is 4.4 + 2.7i along a, −60 + 16i along b and 17 + 3.4i along c. Its upper end is set by the negative ε₁, and just beyond it ε is −5.7 + 5.8i along b."]}, "run_times": {"this_property": ["r²SCAN single point with independent-particle optics (6 atoms, 1,600 k-points, 86 bands, k·p interpolation between the k-points, spin-polarised): 62 s on 16 vCPUs (AMD EPYC)."]}}